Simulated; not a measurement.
{"formula": "TiFeRuSn", "space_group": "F-43m", "property": "Mössbauer parameters", "of": {"nucleus": "99Ru"}, "method": {"name": "r²SCAN", "program": "dft", "known_error": "In our tests its isomer shifts missed 11 measured ones by 0.06 mm/s on average, of a range of 1.9."}, "notes": ["The parameters are for atoms at rest. Velocities are for the γ ray of 89.4 keV. The coupling is eQVzz, for the excited level's tabulated quadrupole moment Q of +231 mb (Stone, IAEA, INDC(NDS)-0833, 2021).", "The hyperfine field rests on the calculated magnetic order, leaves out its orbital and dipolar parts, which can be as large, and isn't given as a value. In our tests on two oxides, with parallel spins, it was 0.9 and 2.9 times the measured one.", "The isomer shift is against Ru metal, from the density at the nucleus by a straight line that is fitted to the measured shifts of 11 sites. Four of those are complex ions, which we calculated in salts of our own choice. We haven't compared this nucleus's calculated couplings with measured ones.", "Spin–orbit coupling is left out, which can move the gradients at and beside Sn. In our tests it moved some heavy elements' by next to nothing, and Bi's in Bi₂Se₃ by over half.", "The gradients are those of the magnetic state, whose order, uneven filling of the orbitals or slight distortion can give a site a gradient or an asymmetry that the structure's symmetry forbids.", "The remaining notes are on the crystal's structure and ground state.", "r²SCAN puts the magnetic metals Cr, Fe and Co too low in energy beside many of their compounds, so one that has been made can seem unstable, most of all where that element is among its competing phases.", "r²SCAN can choose the wrong magnetic order, or give one to a crystal that really has none."], "caution": "The crystal's structure or ground state is in some doubt; see the notes after the results.", "structure": {"cell": {"a": 6.158}, "sites": [["Ti", "4a", 0, 0, 0], ["Fe", "4c", 0.25, 0.25, 0.25], ["Ru", "4d", 0.75, 0.75, 0.75], ["Sn", "4b", 0.5, 0.5, 0.5]], "relaxed_in": "r²SCAN", "starting_structure": "a calculated one from the Open Quantum Materials Database"}, "values": {"sites": {"Ru": {"isomer_shift_mm_per_s": -0.38, "quadrupole_coupling_mm_per_s": 0.0, "Vzz_1e21_V_per_m2": -0.011, "asymmetry": 0, "Vzz_axis": "along ⟨111⟩ (along its bonds to Sn and Ti)", "contact_hyperfine_field_T": null}}}, "ground_state": {"method": "r²SCAN", "program": "dft", "energy_above_hull_meV_per_atom": 83, "magnetic_order": "antiferromagnetic"}, "notes_on_the_results": {"notes": ["At Ru the calculation gives a contact hyperfine field of size 0.4 T.", "By Löwdin's projections, Ru's d orbitals hold 7.62 electrons, and dxy + dx²−y² − (dxz + dyz)/2 − dz² is 0.00, with z along the axis of Vzz. These counts move charge from anions to cations, so they compare only between sites with like neighbours, and to about 0.03 electron. A positive imbalance makes Vzz more positive, but uneven p orbitals, which aren't counted, often outweigh it.", "The structure's symmetry would allow no gradient at Ru, but the magnetic order, or a distortion too slight to be shown, breaks that symmetry.", "The remaining notes are on the crystal's structure and ground state.", "Calculated moments can open a gap as narrow as this crystal's in one that is really a metal, as r²SCAN's do in TaSe₂, though a real gap may also be wider."]}, "run_times": {"this_property": ["r²SCAN single point with electric field gradients (8 atoms, 392 k-points, spin-polarised): 68 s on 4 vCPUs (AMD EPYC).", "r²SCAN single point (8 atoms, 392 k-points, spin-polarised): 91 s on 4 vCPUs (AMD EPYC).", "Together these used 11 vCPU-minutes."]}}